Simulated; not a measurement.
{"formula": "C14H12MnN2O6", "space_group": "P2_1/c", "property": "Bader charges", "method": {"name": "r²SCAN+rVV10, with Bader's analysis of the density", "program": "our DFT code", "known_error": "In our tests on over 100 crystals, our DFT code's and VASP's mean charges of an element differed by 0.01 e in the median, and by about 0.3 e at most, in perchlorates, where our DFT code's match a calculation with all the electrons."}, "notes": ["Sites are numbered by element in the order of the structure's list, and are given only where an element's atoms differ by 0.05 e or more.", "A Bader charge is not an oxidation state: in a salt it's usually smaller, and in an alloy it also counts how the atoms share the space.", "Our own script averages the atoms' charges, and gives any maximum of the density on a bond between two like atoms of a non-metal or metalloid to those atoms.", "The remaining notes are on the crystal's structure and ground state.", "Without a U, the gap in r²SCAN+rVV10 of a compound with moments on an open d shell can be several times too narrow.", "r²SCAN+rVV10 can choose the wrong magnetic order, or give one to a crystal that really has none."], "structure": {"cell": {"a": 14.626, "b": 6.685, "c": 7.102, "beta": 89.34}, "sites": [["N", "4e", 0.491, 0.0857, 0.9685], ["H", "4e", 0.0322, 0.639, 0.89], ["H", "4e", 0.0779, 0.623, 0.0866], ["H", "4e", 0.2034, 0.6329, 0.3066], ["H", "4e", 0.2608, 0.0048, 0.2912], ["H", "4e", 0.3634, 0.7018, 0.4037], ["H", "4e", 0.4214, 0.0744, 0.3957], ["Mn", "2a", 0, 0, 0], ["C", "4e", 0.1282, 0.2268, 0.7322], ["C", "4e", 0.2232, 0.1857, 0.7919], ["C", "4e", 0.2517, 0.5116, 0.3237], ["C", "4e", 0.2841, 0.1561, 0.317], ["C", "4e", 0.34, 0.5506, 0.3791], ["C", "4e", 0.3727, 0.1943, 0.3738], ["C", "4e", 0.4006, 0.109, 0.9068], ["O", "4e", 0.0688, 0.714, 0.9806], ["O", "4e", 0.0698, 0.083, 0.743], ["O", "4e", 0.1077, 0.1019, 0.1748]], "relaxed_in": "r²SCAN+rVV10", "starting_structure": "a measured one from the Crystallography Open Database"}, "values": {"mean_charges_e": {"N": -0.51, "H": 0.27, "Mn": 1.62, "C": 0.28, "O": -1.28}, "charges_of_unlike_sites_e": {"H1": 0.63, "H2": 0.63, "H3": 0.09, "H4": 0.08, "H5": 0.08, "H6": 0.07, "C1": 1.66, "C2": -0.02, "C3": -0.02, "C4": -0.01, "C5": -0.02, "C6": -0.01, "C7": 0.37}, "mean_basin_volumes_Å3": {"N": 15.8, "H": 5.4, "Mn": 9.7, "C": 10.0, "O": 15.7}}, "ground_state": {"method": "r²SCAN+rVV10", "program": "our DFT code", "energy_above_hull_meV_per_atom": 212, "magnetic_order": "antiferromagnetic"}, "run_times": {"this_property": ["Our DFT code, r²SCAN+rVV10 single point with Bader charges (70 atoms, 60 k-points, spin-polarised): 2.3 min on 16 vCPUs (AMD EPYC)."]}}